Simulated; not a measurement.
{"fragment": "CH3", "formula": "CH3", "covered_by": "CH2CHCH2*, 3 in the cell, or 2.9 a nm²", "face": "Ir(111)", "about": "Part of a network of reactions for the thermal atomic layer deposition of Ir on itself. The slab was cut from the crystal at rev-vdW-DF2's lattice (a = 3.859 Å), and is 11.1 Å thick, with its lowest 67% of atoms held. In rev-vdW-DF2's tests of this slab with Cl, CO and an adatom, a finer k-mesh than the energies' moved an energy of adsorption by up to 0.02 eV (1.0%), a wider cell (where the site was the same) by 0.05 eV (2.3%), and more held layers by 0.06 eV (2.9%), where the percentages are of those energies' mean size.", "method": "Plane-wave PAW DFT in our DFT code. rev-vdW-DF2 made the structures and vibrations, from starts that learned potentials proposed, and r²SCAN+rVV10, optB88-vdW and RPBE are single points on those structures. optB88-vdW is close kin to rev-vdW-DF2, so their agreement shows little. RPBE has no dispersion, so it binds large fragments too weakly, to the slab and to each other. A star marks what is adsorbed. Energies are electronic, with no zero-point energy unless they say so. PET-MAD ran with D3 dispersion. The slab is Ir96, with its lowest 64 atoms held, in a cell of 1.03 nm² by 27.5 Å, with a dipole correction. Its k-mesh is 2×2 shifted for structures and 3×3 shifted for energies, which are extrapolated from a Gaussian smearing of 0.2 eV. Each energy had a search for lower electronic states. rev-vdW-DF2's also tested for a magnet, and the other methods have spin only where it found one. In a bond or a structure the slab's atoms are marked (s) and the layer's (l), and z is from the slab's highest atom under the layer alone. Atoms count as bonded within 1.22 times the sum of their covalent radii plus 0.1 Å, and hollows of different stacking aren't told apart. Wavenumbers are with the slab held still, so by the reduced mass the stretch of a bond to one of its atoms is too low, by up to about half where that atom is much the lighter. The layer is held still too, so the stretch of a heavy atom's bond to one of its light atoms can be several times too low. The layer's copies are spectators, and whatever the equation names is added to them. Every structure has that same count, which stay whole on the slab but are arranged anew, and its energy is taken against the layer alone, as its own search arranged it, which needn't be the lowest way. What is added can squeeze the spectators into the rest of a small cell, which can cost more than on a wide face at this coverage. Only a metal atom that is added, bare or in a complex, may bond to spectators, and not if one of its ligands is their like. Any other bond to one counts as another species, and so as another step. Whether such a layer would form, or last at a process's temperature, isn't tested here.", "the_layer_alone_in_rev-vdW-DF2": {"copies_by_their_bonds": {"C to 1 Ir (×3)": 3}}, "known_errors": ["Against 9 binding energies of H, O and small molecules on Ru, Rh and Ir, derived from measurements, the mean absolute error was 0.33 eV (29% of the mean size) in rev-vdW-DF2, 0.49 (43%) in r²SCAN+rVV10, 0.33 (29%) in optB88-vdW and 0.29 (25%) in RPBE. In rev-vdW-DF2, all of them were too strong. RPBE's error is mostly that of NH₃ and two alkanes, which it binds too weakly or not at all. In rev-vdW-DF2, 7 differences between them of over 0.2 eV (0.61 on average) were 25% off, and 100% had the right sign. So rev-vdW-DF2 missed our pass mark (0.2 eV and 25%, with differences under 50% off and 85% right in sign). Trends between faces are barely tested. No measured case had a halogen, a precursor or a large ligand, or was on Mo or a compound.", "That check is of clean faces. Among spectators only two values were checked, water's binding among O on Ru and CO's barrier to burning among O on Rh (with 0.44 of a layer, against the measured 0.5), and the mean absolute error was 0.18 eV (20% of the mean size) in rev-vdW-DF2, 0.33 (37%) in r²SCAN+rVV10, 0.18 (21%) in optB88-vdW and 0.27 (30%) in RPBE. These are too few for a pass.", "A lower arrangement may exist. A fragment that is no step's reactant has seldom had such a start.", "Of 161 random states and tops on covered faces, a search twice as long from another seed found one lower by over 0.1 eV for 29 (18%), by 1.12 eV at most, and only a higher one for 25. It found one for 1 of the 2 that had none.", "In 14 random cases with no spin in the narrower cells, VASP's r²SCAN+rVV10 gave the saddles' heights over their two ends within 0.008 eV of this program's on average (1.0% of their mean size), and 0.04 eV at worst."], "search": "The learned potential PET-MAD relaxed 72 starts, and then 32 changes to the lowest. Some were set aside, as a spectator broke up (12 starts); it bonded to a spectator (8 starts). Another learned potential relaxed the lowest again. DFT relaxed 5 of the proposed structures.", "reaction": "CH3(g) → CH3*", "its_energy_eV": {"covered": {"rev-vdW-DF2": -2.08, "r²SCAN+rVV10": -2.01, "optB88-vdW": -2.02, "RPBE": -1.2, "range": "0.88 eV, 48% of their mean size (0.07 eV without RPBE)", "signs": "agree"}, "clean": {"rev-vdW-DF2": -2.22, "r²SCAN+rVV10": -2.16, "optB88-vdW": -2.19, "RPBE": -1.69}}, "rise_from_the_clean_face_eV": {"rev-vdW-DF2": 0.14, "r²SCAN+rVV10": 0.15, "optB88-vdW": 0.18, "RPBE": 0.48, "range": "0.34 eV, 143% of their mean size (0.04 eV without RPBE)", "signs": "agree"}, "in_rev-vdW-DF2": {"bonded": "C to 1 Ir", "bonded_on_the_clean_face": "C to 1 Ir", "bonds_to_the_slab_Å": {"C1–Ir(s)": [2.12]}, "own_bonds_Å": {"C1–H2": 1.1, "C1–H3": 1.1, "C1–H4": 1.1}, "bader_charge_e": -0.17, "bader_charges_e": {"C1": -0.14, "H2": -0.01, "H3": -0.01, "H4": -0.02}, "work_function_eV": {"the_layer_alone": 4.14, "with_it": 4.25}, "wavenumbers_cm-1": "159 189 274 481 738 752 1159 1395 1402 2913 2993 3007", "to_the_nearest_spectators_Å": ["H4–H(l) 2.18", "H3–H(l) 2.23", "H4–H(l) 2.51"], "structure_Å": "C1 0.00 0.00 2.00; H2 0.57 -0.88 2.34; H3 0.44 0.91 2.44; H4 -1.04 -0.10 2.35; Ir(s) 0.04 0.15 -0.11; H(l) -1.80 1.95 2.43; H(l) 2.61 0.38 2.46; H(l) -1.82 -2.45 2.04"}, "run_times": ["a search for a fragment's layers with the learned potential PET-MAD (152 atoms): 3,305 s on 16 vCPUs (AMD EPYC).", "anneals by molecular dynamics, and relaxations with a learned potential, and not DFT (120 atoms): 92 s on one shared H100.", "relaxations with a learned potential, and not DFT, 2 runs (120 to 124 atoms): 1 to 2 s each on one shared H100.", "rev-vdW-DF2 relaxation of a slab in our DFT code, 10 runs (120 to 124 atoms): 99 to 299 s each on 16 vCPUs (AMD EPYC, Intel Xeon).", "rev-vdW-DF2 single point on a slab in our DFT code, with a search for lower electronic states, 4 runs (120 to 124 atoms): 62 to 574 s each on 16 vCPUs (AMD EPYC).", "a search for a fragment's poses with the learned potential PET-MAD (100 atoms): 99 s on 16 vCPUs (AMD EPYC).", "a search for a fragment's poses among spectators with the learned potential PET-MAD (124 atoms): 579 s on 16 vCPUs (Intel Xeon).", "r²SCAN+rVV10 single point on a slab in our DFT code, with a search for lower electronic states, 2 runs (120 to 124 atoms): 229 to 332 s each on 16 vCPUs (AMD EPYC).", "optB88-vdW single point on a slab in our DFT code, with a search for lower electronic states, 2 runs (120 to 124 atoms): 81 to 101 s each on 16 vCPUs (AMD EPYC).", "RPBE single point on a slab in our DFT code, with a search for lower electronic states, 2 runs (120 to 124 atoms): 95 to 102 s each on 16 vCPUs (AMD EPYC).", "rev-vdW-DF2 force constants of an adsorbate by finite differences in our DFT code (124 atoms): 537 s on 16 vCPUs (AMD EPYC)."]}